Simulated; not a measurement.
{"formula": "NaLi2TaSe4", "space_group": "P-42m", "property": "electric field gradients and quadrupole couplings", "method": {"name": "r²SCAN+rVV10", "program": "dft", "known_error": "In our tests on 74 crystals, 83 quadrupole couplings of various elements lay typically 10% from the measured ones, and within 25% four times in five, though small ones can be far off."}, "notes": ["The gradients are for atoms at rest. Vzz is the tensor's principal value of largest size. A coupling is the size of eQVzz/h, for the isotope's tabulated quadrupole moment Q (Stone, IAEA, INDC(NDS)-0833, 2021).", "Spin–orbit coupling is left out, which can move the gradients at and beside Ta. In our tests it moved some heavy elements' by next to nothing, and Bi's in Bi₂Se₃ by over half.", "The remaining notes are on the crystal's structure and ground state.", "The gap in r²SCAN+rVV10 is typically 20 to 30% too narrow, by our tests."], "caution": "Some of these results are doubtful; see the notes after them.", "values": {"sites": {"Na": {"Vzz_1e21_V_per_m2": -1.02, "asymmetry": 0.0, "Vzz_axis": "along c", "isotope": "23Na", "quadrupole_coupling_size_MHz": 2.57, "highest_NQR_line_MHz": 1.28}, "Li": {"Vzz_1e21_V_per_m2": -0.047, "asymmetry": 0.54, "isotope": "7Li", "quadrupole_coupling_size_MHz": 0.046, "highest_NQR_line_MHz": 0.024}, "Ta": {"Vzz_1e21_V_per_m2": 3.72, "asymmetry": 0.0, "isotope": "181Ta", "quadrupole_coupling_size_MHz": 285, "highest_NQR_line_MHz": 61.1}, "Se": {"Vzz_1e21_V_per_m2": -1.46, "asymmetry": 0.86}}}, "structure": {"cell": {"a": 6.218, "c": 7.001}, "sites": [["Na", "1a", 0, 0, 0], ["Li", "2f", 0.5, 0, 0.5], ["Ta", "1c", 0, 0, 0.5], ["Se", "4n", 0.2257, 0.2257, 0.307]], "relaxed_in": "r²SCAN+rVV10", "starting_structure": "a calculated one from the Open Quantum Materials Database"}, "ground_state": {"method": "r²SCAN+rVV10", "program": "dft", "energy_above_hull_meV_per_atom": 66, "magnetic_order": "none"}, "notes_on_the_results": {"notes": ["Where the asymmetry is near 1, Vzz's sign and axis say little."]}, "run_times": {"this_property": ["r²SCAN+rVV10 single point with electric field gradients (8 atoms, 150 k-points): 23 s on 4 vCPUs (Intel Xeon)."]}}